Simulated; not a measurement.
{"formula": "TmAu3", "space_group": "Pmmn", "property": "relaxed structure and ground state", "method": {"name": "LAK", "program": "VASP 6.6.1", "in_general": "The crystal is relaxed with density functional theory in VASP, a plane-wave PAW code, using LAK, a meta-GGA functional, with spin. DFT starts from a learned potential's guess (PET-MAD or PET-OMat) where that lies near the starting structure, and from the starting structure too where the guess goes far. A few collinear magnetic orders are tried wherever a moment survives, and the relaxation keeps the starting symmetry unless such an order lowers it. All this is at 0 K, for perfectly ordered crystals, without zero-point energy, spin–orbit coupling, a Hubbard U or long-range dispersion forces. VASP gives the energies, forces and stresses, and our own optimiser moves the atoms and the cell, with the stress corrected for the finite cutoff.", "caveats": ["Holding 4f in the core can leave false steps in formation energy against La and Lu, which keep it in the valence. We haven't measured them in LAK. A frozen 4f shell overstates the lanthanides' contraction. In our r²SCAN tests against measured cells, insulators' volumes were typically 2% too large with Pr or Nd and 1 to 2% too small with Dy to Tm, against 0.5% too large with Y, La or Lu.", "Our PAW files hold the 4f electrons of Tm in the core, as those of a trivalent ion, so its 4f moments and levels are left out unless a method treats that shell by name."]}, "notes": ["Tm is calculated as trivalent, with its 4f electrons held in the core, so their moment and levels are left out.", "Holding 4f in the core can leave false steps in formation energy against La and Lu, which keep it in the valence. We haven't measured them in LAK. A frozen 4f shell overstates the lanthanides' contraction. In our r²SCAN tests against measured cells, insulators' volumes were typically 2% too large with Pr or Nd and 1 to 2% too small with Dy to Tm, against 0.5% too large with Y, La or Lu."], "values": {"volume_Å3_per_atom": 20.75, "density_g_per_cm3": 15.2, "formation_energy_eV_per_atom": -0.703, "band_gap_eV": 0.0, "magnetic_order_without_4f_moments": "none"}, "structure": {"origin_choice": 2, "cell": {"a": 5.051, "b": 6.353, "c": 5.173}, "sites": [["Tm", "2a", 0.25, 0.25, 0.1589], ["Au", "2b", 0.25, 0.75, 0.1582], ["Au", "4e", 0.25, 0.5042, 0.6653]], "relaxed_in": "LAK", "starting_structure": "a calculated one from the Materials Project", "before_relaxation": {"space_group": "Pmmn", "origin_choice": 2, "cell": {"a": 4.958, "b": 6.078, "c": 5.097}, "sites": [["Tm", "2a", 0.25, 0.25, 0.1543], ["Au", "2b", 0.25, 0.75, 0.1644], ["Au", "4e", 0.25, 0.5051, 0.6612]]}}, "notes_on_the_results": {"notes": ["Relaxed TmAu₃: space group Pmmn, 8 atoms in the primitive cell, 20.75 Å³ per atom, 15.20 g/cm³", "Neighbours: Tm has 12 Au at 3.01 to 3.18 Å [anticuboctahedron]. Au1 has 8 Au (2 at 2.99, 2 at 3.05 and 4 at 3.13 Å) and 4 Tm (2 at 3.01 and 2 at 3.18 Å) [anticuboctahedron]. Au2 has 8 Au at 2.99 to 3.23 Å and 4 Tm (1 at 3.02, 1 at 3.08 and 2 at 3.11 Å) [anticuboctahedron].", "Formation energy: −0.703 eV per atom, from hcp Tm (space group P6_3/mmc, with weak ferromagnetic 5d moments in LAK) and fcc Au (space group Fm-3m).", "Magnetism: no moments. No lower state came from starting with parallel spins. Tm's 4f moment is left out, since its 4f electrons are held in the core.", "Band gap (LAK): none, so it is a metal. The density of states at the Fermi level, averaged over about 0.1 eV, is 0.35 per eV per atom."]}, "run_times": {"this_calculation": ["The learned potential PET-OMat, first guess at the structure, which DFT may not use (8 atoms): 9 s on 4 vCPUs (AMD EPYC).", "VASP, LAK single point, 3 runs (8 atoms, light settings): from 2.5 min (36 k-points, spin-polarised) to 6.8 min (150 k-points, spin-polarised) on 4 vCPUs (AMD EPYC), summing to 12 min.", "VASP, LAK single point (8 atoms, 256 k-points): 2.7 min on 16 vCPUs (AMD EPYC).", "The learned potential PET-OMat, finite-difference Hessian to precondition DFT's relaxation, 2 runs (8 atoms): 10 to 12 s each on 4 vCPUs (AMD EPYC).", "VASP, LAK relaxation, 2 runs (8 atoms): 6.9 min (256 k-points, 4 steps) and 11 min (150 k-points, 5 steps) on 16 vCPUs.", "VASP, LAK single point with band energies (8 atoms, 256 k-points, bands at 150 k-points): 7.5 min on 16 vCPUs (AMD EPYC).", "Together these used 8.4 vCPU-hours."]}}